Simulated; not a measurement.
{"compound": "La(C11H20NO2)3", "formula": "C33H60LaN3O6", "g_per_mol": 733.8, "ligands_with_charges_guessed_from_their_bond_lengths": {"C11H20NO2": "COCCN=C(C)C=C([O-])C(C)(C)C, bound 1 by 1 N and 1 O, 2 by 1 N and 2 O in the start"}, "crystal": "This packing is hypothetical. The start is the measured structure of Gd(C11H20NO2)3 (at 153 K, Nikki L. Edleman et al., 2002, doi:10.1021/ic020299h; COD 4318576), with its Gd replaced by La. A real crystal of the compound, if there is one, may pack or join in another way, which would probably make it less volatile. As it's used here, it's in P2_1/c and is made of molecules, with 4 C33H60LaN3O6 in a primitive cell.", "method": "Plane-wave PAW DFT in VASP 6.6.1, at 520 eV, without spin–orbit coupling. rev-vdW-DF2 relaxed the crystal, with its cell and in its starting symmetry unless a mode at Γ proved clearly unstable, and the free molecule. r²SCAN-D4, r²SCAN+rVV10 and, in all but the dearest crystals, PBE0-D4 are single points on those structures. The compound is taken to stay this crystal and to evaporate whole: melting, other crystal forms, the loss of a ligand and decomposition weren't calculated, so a value doesn't show that it can be sublimed. Each molecule is in a cube that keeps it over 9 Å from its images, with a dipole correction. The crystal's k-mesh is 2×2×1 for its energies, in a primitive cell of 10.7×13.9×25.3 Å, and repeats over at least 10.5 Å for its relaxation. This crystal has no PBE0-D4, as it would probably have taken over 10 hours on the one machine of 32 CPUs that a run has. No larger or smaller molecule was tried in the vapour. Its vibrations weren't calculated, so it has no vapour pressure, and the crystal's stability is untested.", "known_errors": ["In a check against measurements, rev-vdW-DF2 met our marks for enthalpies and temperatures, but missed our mark for changes between like compounds. They're mostly halides, carbonyls, cyclopentadienyls and β-diketonates, with no amide or alkoxide. Some vibrations, single points and gases' shapes were redone after its first scores.", "On 69 measured crystals the enthalpy's mean error was 13% in rev-vdW-DF2, 13% in r²SCAN-D4, 19% in r²SCAN+rVV10 and 11% in PBE0-D4, with biases of +8%, +3%, +17% and +3%. Part of that is the measurements', as two of one compound differ by 13% on average, in the 39 that have several. In rev-vdW-DF2 the change between 92 like pairs was off by 14 kJ/mol (81% of its mean size), with the right sign in 40 of the 53 changes of 10 kJ/mol or more.", "On 29, the kelvins at which a measured pressure is reached were off by 8%, 12%, 8% and 12%, in that order of methods, and the pressures by a mean 1.0, 1.6, 1.0 and 1.7 powers of ten. For the 16 metal-organics, hypothetical packings included, log10 of the calculated pressure over the measured one averaged +1.2, +1.9, +0.1 and +2.4, and 9 M(acac)3's entropies of sublimation were 12 to 20% too high, which r²SCAN+rVV10's high enthalpies offset.", "Hypothetical packings were off by 24% in 25 enthalpies and 15% in 6 temperatures, in rev-vdW-DF2. The worst temperature, ZrBr4's, was off by -44%.", "A second DFT program, our DFT code, repeated 44 early crystals' static energies on the same structures. It differed by a mean 1.5% in r²SCAN+rVV10, but was always lower in rev-vdW-DF2: by 4 to 7% for compounds with carbon, and by up to 18% for halides.", "In small crystals, 680 eV (six tested) or finer grids (five) moved the static energies by 0.6% at most. Another 3 Å on the least vacuum and the mesh's least repeat (eleven) moved them by up to 0.3%, or 2% in SbI3. A larger cell for the vibrations moved six crystals' entropies by up to 1.6%, and their lowest optical modes by up to 7%, but in 39 whose first cell had forces of over 0.04 eV/Å it moved the entropy by up to 6%, and in 17 of those a low mode by 10 to 58%. ", "For a random 30 early molecules of over 35 atoms, a longer search of the gas's shapes, from another seed, gained at most 0.6 kJ/mol (0.3% of the static energy). "], "spin": {"net_unpaired_electrons": "0", "about": "No other spin of the crystal's own molecule was calculated."}, "sublimation": [{"change": "La(C11H20NO2)3, crystal → La(C11H20NO2)3, gas", "static_energy_kJ_per_mol": {"rev-vdW-DF2": 170.4, "r²SCAN-D4": 145.6, "r²SCAN+rVV10": 172.5, "range": "26.9 kJ/mol, 17% of their mean size"}, "enthalpy_at_298_K_kJ_per_mol_guessed_as_2RT_less": {"rev-vdW-DF2": 165.4, "r²SCAN-D4": 140.6, "r²SCAN+rVV10": 167.5, "range": "26.9 kJ/mol, 17% of their mean size"}}], "parts_of_the_first_static_energy_kJ_per_mol": {"parting_the_rigid_molecules_in_rev-vdW-DF2": 192.1, "their_relaxing_in_the_gas_in_rev-vdW-DF2": -21.7, "the_D4_term_of_r²SCAN-D4": 110.9}, "in_rev-vdW-DF2": {"mean_bonds_Å": {"relaxed_crystal": {"La–O": 2.519, "La–N": 2.656}, "gas": {"La–O": 2.515, "La–N": 2.741}}, "crystal": {"density_g_per_cm3": 1.325, "short_contacts_between_molecules_Å": {"O···H": 2.33, "C···H": 2.63, "H···H": 2.15}, "space_group": "P2_1/c", "hall_symbol": "-P 2ybc", "cell_Å_and_degrees": [10.67, 25.265, 13.89, 90.0, 100.849, 90.0], "fractional_sites": "La 0.8994 0.6358 0.7645; O 0.9549 0.6100 0.1091; O 0.0612 0.7014 0.7969; O 0.8218 0.6280 0.5917; O 0.7169 0.5976 0.8071; O 0.8350 0.6980 0.9154; O 0.0857 0.6005 0.6770; N 0.0640 0.6091 0.9257; N 0.7430 0.7149 0.7018; N 0.9057 0.5309 0.7448; C 0.2284 0.6756 0.9265; C 0.6283 0.6763 0.5511; C 0.6897 0.5075 0.7613; C 0.1755 0.6297 0.9646; C 0.6489 0.7164 0.6255; C 0.8119 0.4962 0.7371; C 0.1730 0.7087 0.8501; C 0.7111 0.6357 0.5369; C 0.6485 0.5550 0.7954; C 0.8541 0.6316 0.1502; C 0.2571 0.6062 0.0563; C 0.5538 0.7619 0.6086; C 0.8268 0.4400 0.7017; C 0.9314 0.7267 0.9816; C 0.1198 0.6340 0.6025; C 0.3844 0.7467 0.8242; C 0.1818 0.7839 0.7306; C 0.2384 0.7996 0.9112; C 0.7846 0.5968 0.3921; C 0.6666 0.5409 0.4954; C 0.5503 0.6093 0.3820; C 0.5312 0.5868 0.9234; C 0.4397 0.5996 0.7442; C 0.4399 0.5098 0.8206; C 0.9065 0.5790 0.0240; C 0.0158 0.5638 0.9732; C 0.7540 0.7560 0.7766; C 0.0305 0.5141 0.7276; C 0.7301 0.7318 0.8724; C 0.0724 0.5461 0.6466; C 0.2448 0.7592 0.8288; C 0.6762 0.5964 0.4511; C 0.5150 0.5615 0.8208; H 0.3227 0.6869 0.9661; H 0.5399 0.6801 0.4977; H 0.6230 0.4745 0.7527; H 0.8976 0.6523 0.2179; H 0.7896 0.6002 0.1682; H 0.7971 0.6600 0.0991; H 0.2036 0.6057 0.1167; H 0.3449 0.6294 0.0794; H 0.2848 0.5649 0.0449; H 0.5135 0.7712 0.6738; H 0.5994 0.7983 0.5876; H 0.4744 0.7521 0.5489; H 0.8559 0.4399 0.6295; H 0.7361 0.4185 0.6943; H 0.8997 0.4180 0.7534; H 0.9728 0.7585 0.9428; H 0.8897 0.7443 0.0414; H 0.0061 0.6982 0.0113; H 0.2115 0.6210 0.5845; H 0.1294 0.6743 0.6328; H 0.0441 0.6333 0.5363; H 0.4330 0.7831 0.8076; H 0.3896 0.7174 0.7663; H 0.4381 0.7307 0.8934; H 0.0804 0.7927 0.7283; H 0.1878 0.7574 0.6685; H 0.2312 0.8210 0.7190; H 0.1385 0.8107 0.9115; H 0.2908 0.8359 0.8997; H 0.2794 0.7834 0.9840; H 0.7963 0.6365 0.3619; H 0.7633 0.5688 0.3303; H 0.8758 0.5855 0.4387; H 0.7571 0.5303 0.5438; H 0.6445 0.5110 0.4366; H 0.5907 0.5395 0.5394; H 0.5525 0.6488 0.3489; H 0.5327 0.5802 0.3219; H 0.4688 0.6076 0.4204; H 0.5859 0.6239 0.9265; H 0.5822 0.5597 0.9799; H 0.4368 0.5955 0.9406; H 0.4238 0.5816 0.6705; H 0.4936 0.6366 0.7410; H 0.3463 0.6091 0.7632; H 0.3483 0.5179 0.8440; H 0.4175 0.4922 0.7469; H 0.4923 0.4803 0.8714; H 0.8603 0.5426 0.0461; H 0.8332 0.6018 0.9739; H 0.9761 0.5350 0.9158; H 0.0897 0.5432 0.0263; H 0.6894 0.7900 0.7568; H 0.8527 0.7717 0.7898; H 0.1019 0.5210 0.7957; H 0.0364 0.4719 0.7093; H 0.7161 0.7628 0.9257; H 0.6449 0.7062 0.8575; H 0.1656 0.5316 0.6329; H 0.0008 0.5433 0.5776"}, "gas": {"La(C11H20NO2)3": {"search": "The learned potential OrbMol-v2 relaxed 72 shaken starts, with any groups turned, and no other isomer tried. DFT relaxed the shape that it has in the crystal's start, and the potential's lowest. The second ended lower, by 13.1 kJ/mol.", "ligand_atoms_at_bonding_distance": "La has 3 N and 6 O", "dipole_D": 4.28, "structure_Å": "La 0.227 -0.511 -0.093; O 0.674 -3.187 -0.041; O 1.608 1.194 -1.034; O -1.436 1.117 -0.385; O -0.829 -1.261 1.960; O 2.402 -0.803 1.469; O -0.474 -0.787 -2.707; N 2.317 -1.485 -1.714; N 0.571 1.439 1.761; N -2.016 -1.914 -0.586; C 3.368 0.575 -2.475; C -1.191 2.978 1.065; C -3.138 -1.610 1.538; C 3.166 -0.843 -2.496; C -0.048 2.599 1.842; C -3.100 -1.978 0.156; C 2.613 1.511 -1.769; C -1.837 2.259 0.068; C -2.055 -1.321 2.365; C 0.204 -3.989 1.051; C 4.026 -1.582 -3.512; C 0.408 3.647 2.843; C -4.426 -2.481 -0.401; C 3.706 -0.385 1.032; C -0.089 0.215 -3.657; C 1.619 3.693 -2.408; C 3.128 3.527 -0.412; C 4.093 3.396 -2.724; C -4.214 1.708 -0.390; C -3.632 4.115 -0.018; C -2.857 2.959 -2.096; C -1.400 -2.102 4.641; C -1.766 0.348 4.189; C -3.714 -1.208 4.344; C 1.950 -3.614 -0.533; C 2.219 -2.932 -1.860; C 1.679 1.216 2.684; C -2.047 -2.412 -1.950; C 2.044 -0.258 2.758; C -1.796 -1.292 -2.943; C 2.892 3.025 -1.850; C -3.130 2.785 -0.590; C -2.259 -1.078 3.876; H 4.166 0.946 -3.114; H -1.611 3.948 1.323; H -4.121 -1.647 2.000; H 0.863 -3.875 1.931; H 0.176 -5.051 0.747; H -0.801 -3.632 1.299; H 4.727 -2.280 -3.025; H 4.617 -0.874 -4.107; H 3.406 -2.176 -4.203; H -0.140 4.587 2.708; H 0.244 3.303 3.878; H 1.485 3.855 2.741; H -4.713 -1.940 -1.316; H -5.226 -2.349 0.337; H -4.377 -3.553 -0.653; H 3.747 0.705 0.875; H 4.460 -0.683 1.782; H 3.893 -0.885 0.076; H -0.710 1.120 -3.542; H -0.201 -0.182 -4.683; H 0.961 0.460 -3.465; H 1.738 4.789 -2.416; H 0.749 3.435 -1.787; H 1.423 3.364 -3.442; H 4.047 3.088 0.013; H 2.275 3.252 0.226; H 3.241 4.623 -0.405; H 5.023 2.935 -2.355; H 4.234 4.489 -2.715; H 3.946 3.088 -3.772; H -3.874 0.742 -0.791; H -5.145 2.005 -0.903; H -4.436 1.568 0.680; H -3.847 4.037 1.059; H -4.566 4.405 -0.527; H -2.903 4.927 -0.170; H -2.524 2.009 -2.536; H -3.773 3.286 -2.616; H -2.073 3.714 -2.271; H -0.348 -2.042 4.327; H -1.755 -3.129 4.454; H -1.454 -1.912 5.725; H -0.718 0.470 3.886; H -1.855 0.553 5.269; H -2.360 1.098 3.640; H -4.115 -2.217 4.158; H -3.767 -1.021 5.429; H -4.368 -0.475 3.847; H 2.735 -3.367 0.210; H 1.933 -4.712 -0.677; H 1.385 -3.184 -2.550; H 3.127 -3.403 -2.276; H 1.440 1.527 3.721; H 2.568 1.812 2.390; H -1.232 -3.154 -2.069; H -2.985 -2.918 -2.236; H 2.882 -0.414 3.463; H 1.171 -0.843 3.080; H -1.855 -1.671 -3.983; H -2.533 -0.475 -2.814"}}}, "run_times": ["r²SCAN single point on a molecule, to choose its spin, in VASP (103 atoms): 275 s on 32 vCPUs (Intel Xeon).", "rev-vdW-DF2 relaxation of a crystal and its cell in VASP, 2 runs (412 atoms): 2,240 to 10,864 s each on 32 vCPUs (AMD EPYC).", "single points on a crystal, up to r²SCAN+rVV10, in VASP (412 atoms): 8,911 s on 32 vCPUs (AMD EPYC).", "rev-vdW-DF2 single point on a molecule in its crystal's shape, in VASP (103 atoms): 255 s on 32 vCPUs (AMD EPYC).", "a search of a molecule's shapes, with the learned potential OrbMol-v2 (103 atoms): 2,058 s on 8 vCPUs (AMD EPYC).", "rev-vdW-DF2 relaxation of a molecule in VASP, 2 runs (103 atoms): 1,395 to 3,384 s each on 32 vCPUs (AMD EPYC).", "single points on a molecule, up to r²SCAN+rVV10, in VASP (103 atoms): 1,150 s on 32 vCPUs (AMD EPYC).", "single points on a molecule, up to PBE0, in VASP (103 atoms): 842 s on 32 vCPUs (AMD EPYC)."]}